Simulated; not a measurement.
{"reaction": "GaMe2(NCO) → GaMe2 + NCO", "what": "Loss of NCO from (isocyanato)dimethylgallium as a radical, in the gas", "ligands": {"Me": "methyl", "NCO": "isocyanato"}, "about": "Each species is calculated as one uncharged molecule in vacuum, in its lowest form found, whatever its form in a real solid, liquid or vapour. Molecules are chosen to fill series, and some have never been made.", "series": ["Loss of NCO from MMe2(NCO) as a radical, in the gas", "Loss of X from GaMe2X as a radical, in the gas", "Loss of NCO from Ga(NCO)Z2 as a radical, in the gas"], "method": {"program": "The DFT code, in Gaussian basis sets, with all electrons and scalar relativity (X2C).", "structures": "Shapes, conformers and spins were searched with the learned potential OrbMol-v2. The lowest few of each spin were then relaxed in PBE0-D3(BJ), which also gave the harmonic vibrations. That used x2c-TZVPPall on C and H, and the energies' basis on other atoms.", "energies": "Single points on those structures, each with a search for lower electronic states, in x2c-TZVPPall (quadruple zeta from K on) with added diffuse functions, and with no counterpoise correction. Open shells are unrestricted, and so is a singlet where that lowers it. Each species has the spin that is lowest in ωB97M-V, which is the main method. ωB97M(2) is a double hybrid.", "CCSD(T)": "On restricted Hartree–Fock orbitals, in x2c-TZVPPall, plus MP2's change on going to x2c-QZVPPall with added diffuse functions. Hf to Hg instead have cc-pwCVTZ-PP and cc-pwCVQZ-PP, with core potentials. The valence is correlated, with any shells just under it, and the rest is frozen. It isn't extrapolated to a complete basis.", "thermal_terms": "An ideal gas at 1 bar, of rigid rotors with PBE0-D3(BJ)'s unscaled harmonic vibrations. The entropy of modes under about 100 cm⁻¹ is damped by Grimme's formula. Only one conformer counts, so entropies and free energies of floppy molecules are rough. All the methods share these terms, and the spin–orbit shift.", "charges_and_bond_orders": "Intrinsic charges and spin populations come from the DFT code's own form of intrinsic atomic orbitals, and bond orders are Wiberg–Mayer indices in similar orbitals.", "spin_orbit_coupling": "Only degenerate radicals' first-order lowering is counted, from their PBE0 orbitals, or for a free atom from the DFT code's built-in PBE atom."}, "check_against_measurements": "This reaction counts as unchecked, as the check had too few cases like it. On 36 measured main-group bond enthalpies (nearly all to H, halogens or alkyls, and none of them to Ga or In), ωB97M-V is off by a mean of 10 kJ/mol (3.1%), and passes the marks that were set beforehand.", "check_of_the_search": "Of 139 random reactions that were searched again, with 2.5 times the effort and other random starts, 0 of 263 species and 2 of 32 saddles came out over 4 kJ/mol lower. The largest fall in a barrier was 41 kJ/mol (13%). The reaction enthalpies moved by a mean of 0.1 kJ/mol (0.04%). That leaves out 1 whose repeat hadn't ended.", "products_less_reactants": {"enthalpy_at_298_K_kJ_per_mol": {"ωB97M-V": 452.1, "PBE0-D3(BJ)": 448.7, "r²SCAN-D4": 441.1, "ωB97M(2)": 461.9, "CCSD(T)": 459.9}, "agreement": "The 5 values agree on its sign. They span 21 kJ/mol, or 5% of ωB97M-V's.", "its_parts_kJ_per_mol": {"ωB97M-V electronic energy": 464.2, "spin–orbit shift": -0.5, "PBE0-D3(BJ) zero-point energy": -13.2, "heating to 298 K": 1.7}, "PBE0-D3(BJ)_entropy_at_298_K_J_per_mol_K": 157, "ωB97M-V_Gibbs_energy_at_1_bar_kJ_per_mol": {"298 K": 405, "500 K": 372, "700 K": 338}, "D3(BJ)_dispersion's_part_of_PBE0's_value_kJ_per_mol": 5.2}, "the_broken_bond_in_PBE0-D3(BJ)": {"ligand": "NCO", "distances_Å": {"Ga–N": 1.858}, "bond_order": 0.77, "relaxed_force_constant_N_per_m": 256, "ligand's_intrinsic_charge_e": -0.47, "ligand's_Bader_charge_e": -0.7, "electronic_energy_to_part_the_unrelaxed_fragments_kJ_per_mol": 470, "their_relaxation_afterwards_kJ_per_mol": {"the rest": -8, "the ligand": -3}}, "ceilings_on_the_rate": {"method": "A rough ceiling, as no path was searched: the equilibrium constant, times the rate at which the two products would rejoin if every collision of hard spheres 5 Å across did so, and at most kT/h. A barrier to rejoining, a change of spin or the need to line up makes the real rate lower, perhaps by powers of ten. It's the forward rate alone, in the high-pressure limit, so a small molecule at a reactor's pressure can be far slower, and a surface far faster. The rates aren't checked against measurements, and an error of 10 kJ/mol changes one 8-fold at 300 °C. The methods share their entropies, whose error can be tenfold too, and isn't in the spread.", "200 °C": {"log10_of_the_rate_per_s": {"ωB97M-V": -31.7, "PBE0-D3(BJ)": -31.3, "r²SCAN-D4": -30.5, "ωB97M(2)": -32.7, "CCSD(T)": -32.5}, "spread_across_methods_in_powers_of_ten": 2.3, "in_ωB97M-V": {"set_by": "the products' parting", "ΔH_kJ_per_mol": 451, "log10_of_the_prefactor_of_exp(−ΔH/RT)_per_s": 18.2}}, "300 °C": {"log10_of_the_rate_per_s": {"ωB97M-V": -22.9, "PBE0-D3(BJ)": -22.6, "r²SCAN-D4": -21.9, "ωB97M(2)": -23.8, "CCSD(T)": -23.6}, "spread_across_methods_in_powers_of_ten": 1.9, "in_ωB97M-V": {"set_by": "the products' parting", "ΔH_kJ_per_mol": 451, "log10_of_the_prefactor_of_exp(−ΔH/RT)_per_s": 18.1}}, "400 °C": {"log10_of_the_rate_per_s": {"ωB97M-V": -16.8, "PBE0-D3(BJ)": -16.5, "r²SCAN-D4": -15.9, "ωB97M(2)": -17.6, "CCSD(T)": -17.4}, "spread_across_methods_in_powers_of_ten": 1.6, "in_ωB97M-V": {"set_by": "the products' parting", "ΔH_kJ_per_mol": 450, "log10_of_the_prefactor_of_exp(−ΔH/RT)_per_s": 18.1}}}, "species": [{"species": "GaMe2(NCO)", "name": "(isocyanato)dimethylgallium", "formula": "C3H6GaNO", "spin": "singlet", "starts_relaxed": {"by the learned potential": 24, "by DFT, until clearly higher": 1}, "in_PBE0-D3(BJ)": {"bonds_to_the_centre": [{"ligand": "Me", "count": 2, "distances_Å": {"Ga–C": 1.938}, "bond_order": 0.9, "relaxed_force_constant_N_per_m": 250, "ligand's_intrinsic_charge_e": -0.28}, {"ligand": "NCO", "count": 1, "distances_Å": {"Ga–N": 1.858}, "bond_order": 0.77, "relaxed_force_constant_N_per_m": 256, "ligand's_intrinsic_charge_e": -0.47}], "angles_degrees": {"C–Ga–C": [134], "C–Ga–N": [113, 114]}, "centre's_charge_e": {"intrinsic": 1.03, "Bader": 1.46}, "dipole_moment_D": 3.91, "highest_filled_level_eV": -7.77, "orbital_gap_eV": 6.75, "zero_point_energy_kJ_per_mol": 223.0, "entropy_at_298_K_J_per_mol_K": 397, "strongest_harmonic_infrared_bands_[cm⁻¹,km/mol]": [[449, 67], [621, 46], [749, 38], [786, 71], [2346, 1517]], "atoms_Å": "Ga 0.000 0.000 0.000; C -0.003 -1.927 0.207; H 0.725 -2.211 0.970; H -0.980 -2.316 0.487; H 0.311 -2.394 -0.729; C -1.364 1.370 0.204; H -1.047 2.090 0.961; H -1.479 1.914 -0.735; H -2.328 0.954 0.493; O 2.954 2.575 -1.023; C 2.292 1.647 -0.758; N 1.664 0.661 -0.496"}}, {"species": "GaMe2", "name": "dimethylgallium", "formula": "C2H6Ga", "spin": "doublet", "⟨S²⟩_in_ωB97M-V": 0.752, "starts_relaxed": {"by the learned potential": 16, "by DFT, until clearly higher": 1}, "in_PBE0-D3(BJ)": {"bonds_to_the_centre": [{"ligand": "Me", "count": 2, "distances_Å": {"Ga–C": 1.987}, "bond_order": 0.91, "relaxed_force_constant_N_per_m": 194, "ligand's_intrinsic_charge_e": -0.29}], "angles_degrees": {"C–Ga–C": [119]}, "centre's_charge_e": {"intrinsic": 0.59, "Bader": 0.81}, "centre's_intrinsic_spin_population": 0.76, "dipole_moment_D": 0.6, "highest_filled_level_eV": -4.92, "orbital_gap_eV": 3.0, "zero_point_energy_kJ_per_mol": 183.1, "entropy_at_298_K_J_per_mol_K": 323, "strongest_harmonic_infrared_bands_[cm⁻¹,km/mol]": [[501, 15], [542, 47], [774, 46], [3034, 21], [3117, 23]], "atoms_Å": "Ga 0.000 0.000 0.000; C -1.288 1.513 0.033; H -2.284 1.221 0.361; H -0.901 2.288 0.702; H -1.352 1.936 -0.973; C 1.880 0.365 -0.533; H 2.501 -0.528 -0.547; H 2.306 1.087 0.170; H 1.880 0.819 -1.527"}}, {"species": "NCO", "name": "the neutral radical of the isocyanato ligand", "formula": "CNO", "smiles": "[N]=C=O", "spin": "doublet", "⟨S²⟩_in_ωB97M-V": 0.764}], "run_times": ["search over shapes, conformers and spins, with the learned potential OrbMol-v2, 3 runs (3 to 12 atoms): 10 to 39 s each on 4 vCPUs (AMD EPYC).", "PBE0-D3(BJ) relaxations and vibrations, in the DFT code, 3 runs (3 to 12 atoms): 67 to 167 s each on 4 vCPUs (AMD EPYC, Intel Xeon).", "single points in four functionals, with PBE0's charges and bond orders, in the DFT code, 3 runs (3 to 12 atoms): 20 to 101 s each on 4 vCPUs (AMD EPYC).", "CCSD(T) in a triple-zeta basis, and MP2 in a quadruple-zeta one, in the DFT code (12 atoms): 56 s on 16 vCPUs (AMD EPYC).", "CCSD(T) in a triple-zeta basis, and MP2 in a quadruple-zeta one, in the DFT code (9 atoms): 42 s on 8 vCPUs (AMD EPYC).", "CCSD(T) in a triple-zeta basis, and MP2 in a quadruple-zeta one, in the DFT code (3 atoms): 20 s on 4 vCPUs (AMD EPYC).", "PBE0-D3(BJ) single points of the two unrelaxed fragments, in the DFT code (9 atoms): 13 s on 4 vCPUs (AMD EPYC)."]}